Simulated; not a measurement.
{"formula": "Ac2O2S", "space_group": "P-3m1", "property": "refractive index and optical absorption", "method": {"name": "r²SCAN by independent particles, moved to HSE06's gap, without excitons, local fields, phonons or spin–orbit coupling", "program": "dft", "known_error": "In our tests on 54 crystals with direct gaps over 1.2 eV, it missed the refractive index measured below the gap by 3% on average, while Abbe numbers were about a quarter too high, and absorption near the edge was often only half the measured."}, "notes": ["The remaining notes are on the crystal's structure and ground state.", "The gap in r²SCAN is typically 20 to 30% too narrow, by our tests."], "caution": "Some of these results are doubtful; see the notes after them.", "values": {"refractive_index_at_long_wavelengths": 2.1, "electronic_permittivity": 4.42, "refractive_index_at_589_nm": 2.16, "refractive_index_at_589_nm_by_polarisation": {"across c": 2.15, "along c": 2.17}, "birefringence_at_long_wavelengths": 0.014, "birefringence_at_589_nm": 0.015, "abbe_number": 28, "onset_of_direct_absorption_at_1_per_μm_eV": 4.31, "onset_above_band_gap_eV": 0.19, "onset_of_direct_absorption_at_10_per_μm_eV": 4.93, "direct_absorption_at_589_nm_per_μm": 0, "efficiency_of_an_ideal_solar_cell_0.5_μm_thick_by_direct_absorption_percent": 0.0}, "structure": {"cell": {"a": 4.212, "c": 7.204}, "sites": [["Ac", "2d", "1/3", "2/3", 0.2795], ["O", "2d", "1/3", "2/3", 0.627], ["S", "1a", 0, 0, 0]], "relaxed_in": "r²SCAN", "starting_structure": "a calculated one from the Alexandria database"}, "ground_state": {"method": "r²SCAN", "program": "dft", "energy_above_hull_meV_per_atom": 0, "magnetic_order": "none"}, "notes_on_the_results": {"notes": ["Every transition is moved up by 0.67 eV, which makes the least direct gap 4.23 eV, as in HSE06. The band gap in HSE06 is 4.12 eV, and without phonons nothing is absorbed between the two.", "The transition across r²SCAN's least direct gap, at Γ, is allowed: its Kane energy 2|p|²/m is 1.29 eV, as a mean over polarisations (1.9 across c and 0.00 along c). That is summed over the 2 transitions within about 0.03 eV of the lowest. Another strong transition lies only 0.07 eV higher, and isn't counted.", "The polarisations' onsets lie close together: their spread, from where one reaches 1 per μm to where all do, is 0.03 eV.", "Up to 11 eV, the mean ε₂, smoothed by 0.1 eV, has peaks of 2.5 at 5.3 eV, 6.1 at 6.5 eV and 9.0 at 8.3 eV.", "Spin–orbit coupling, which is left out, narrows the least direct gap by 0.08 eV, and may move the onsets by as much.", "The onsets share the error of HSE06's gap. In our tests on crystals other than halides to which it gave 4 to 6 eV, HSE06 missed 14 measured band gaps by 0.4 eV on average, nearly always too narrow, and 28 edges of absorption by as much, either way."]}, "run_times": {"this_property": ["HSE06 single point with band energies (5 atoms, 75 k-points, bands at 7 k-points): 19 s on 16 vCPUs (Intel Xeon).", "r²SCAN single point with independent-particle optics, 2 runs (5 atoms, 196 k-points): 10 s (1 k-point for the optics, 36 empty bands) and 4.1 min (46 empty bands, k·p interpolation between the k-points) on 4 vCPUs.", "Together these used 22 vCPU-minutes."]}}